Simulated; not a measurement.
{"formula": "Ba3MgTc2O9", "space_group": "P-3m1", "property": "magnetic ground state among collinear orders", "method": {"name": "r²SCAN", "program": "dft", "known_error": "On insulators without a U in our tests, it told rightly whether a magnet has a net moment or is an antiferromagnet in 124 of 135, missed measured ordered moments by 0.4 μB on average, and gave an order to 9 of 22 that really have none. Its competing phases and elements may have used any of our builds. Put on one zero, their energies agreed within 0.13 meV per atom in nine of ten, but about one magnetic run in fifty ended in another state."}, "notes": ["The moments are spins alone, and a site's is that within a sphere whose radius is about 0.4 of its atom's shortest bond. That holds only a third to three quarters of a 4d or 5d ion's spin.", "A label such as O1 counts that element's sites, in the structure's order."], "caution": "Some of these results are doubtful; see the notes after them.", "structure": {"cell": {"a": 5.701, "c": 6.994}, "sites": [["Ba", "1a", 0, 0, 0], ["Ba", "2d", "1/3", "2/3", 0.3379], ["Mg", "1b", 0, 0, 0.5], ["Tc", "2d", "1/3", "2/3", 0.8312], ["O", "3e", 0.5, 0, 0], ["O", "6i", 0.1732, 0.8268, 0.6762]], "relaxed_in": "r²SCAN", "starting_structure": "a calculated one from the Alexandria database"}, "values": {"magnetic_order": "antiferromagnetic", "kind_of_order_is_decided_in_this_method": false, "net_moment_μB_per_formula_unit": 0.0, "site_moments_μB": {"Tc": [0.91, -0.91], "O1": [0.09, -0.09, 0.0], "O2": [0.1, -0.1, 0.04, -0.04]}, "list_of_orders": [{"order": "the ground state's order (spins opposed in 2/3 of the Tc–Tc pairs at 4.08 Å and 1/3 at 5.65 Å)", "energy_meV_per_magnetic_atom": -45}, {"order": "spins opposed in 2/3 of the Tc–Tc pairs at 4.08 Å and 2/3 at 5.65 Å", "energy_meV_per_magnetic_atom": -44}, {"order": "spins opposed in 1/3 of the Tc–Tc pairs at 4.08 Å and 1/3 at 5.65 Å", "energy_meV_per_magnetic_atom": -27}, {"order": "spins opposed in 1/3 of the Tc–Tc pairs at 4.08 Å and 2/3 at 5.65 Å", "energy_meV_per_magnetic_atom": -26}, {"order": "spins opposed in all of the Tc–Tc pairs at 4.08 Å and none at 5.65 Å", "energy_meV_per_magnetic_atom": -21}, {"order": "parallel spins", "energy_meV_per_magnetic_atom": 0}]}, "ground_state": {"method": "r²SCAN", "program": "dft", "energy_above_hull_meV_per_atom": 0}, "notes_on_the_results": {"notes": ["By their coarse meshes of k-points, the list's energies can be several meV off.", "Spins are opposed in 2/3 of the Tc–Tc pairs at 4.05 Å and in 1/3 at 5.68 Å. The spins form (101) layers 1.3 to 2.7 Å apart, two up and two down. The pairs that O bridges at over 140° are Tc–O–Tc at 4.05 Å (180°), 2/3 opposed.", "This is the lowest state found from 14 collinear starts. The list's distances and energies, per Tc, are from rougher runs with fewer k-points, on the structure relaxed from parallel spins. With the two compared states relaxed and with the full k-points, this state lies 75 meV per Tc below parallel spins. The list leaves out further states, from −8.8 up.", "This order drops a symmetry axis through the Tc ions, whose partly filled d level can then take a filling of its orbitals that parallel spins may have missed. So its difference from parallel spins may not be a coupling of the spins, and the order is in doubt.", "In its magnetic order, a distortion strains the crystal by up to 1.6% and shifts atoms by up to 0.02 Å, which is averaged out in the structure that is given. Before that averaging, Tc has 6 O at 1.88 to 2.05 Å.", "Without a U, the gap in r²SCAN of a compound with moments on an open d shell can be several times too narrow."]}}